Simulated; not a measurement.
{"what": "the O 1s, Si 2p and N 1s XPS lines at a defect", "defect": "one of the stack's own Si–Si bonds", "passivant": "O", "place": "1.2 Å into the Si from interface 1, Si(001) under nitrided SiO₂", "stack": "nitrided SiO₂ on Si(001)", "series": ["XPS lines: the passivants of one bond (at Si128–Si129, one of the stack's own Si–Si bonds) in a stack of nitrided SiO₂ on Si(001), by the passivant"], "model": "The clean cell has 262 atoms and is 12.2 × 12.2 Å in the plane. It repeats 18 Å of Si and 12 Å of amorphous SiO₂, with no vacuum. In the plane the Si has r²SCAN's lattice constant (a = 5.444 Å). The film is one small, fully bonded network of about 2.3 g/cm³, which stands in for the glass. It has six N atoms near interface 1 and three near interface 2, but its band edges and permittivity are taken as the pure oxide's. The channel's atoms with one, two and three bonds to O or N number 4, 4 and 2 at interface 1, and 4, 6 and 1 at interface 2. The cell is one of 48 networks that were annealed by switching bonds under a model of springs, with five H atoms on chosen sorts of site. The learned potential PET-MAD relaxed the lowest, and r²SCAN chose among eight for a low energy, a clean gap, a small field in the channel and a usual density. The cell was aged until 47 anneals and pushes with PET-MAD proposed nothing that r²SCAN put 0.01 eV lower. r²SCAN then relaxed its atoms and its period. A real interface has many local structures, and this is only one.", "method": "XPS binding energies by ΔSCF in VASP 6.6.1, with plane waves to 420 eV and PAW potentials, in the screened hybrid HSE06, the meta-GGA r²SCAN and the GGA PBEsol, each self-consistent. A binding energy is the total energy with one core electron taken from one atom, less the ground state's, with the atoms held. The valence electrons relax about the hole. The hole is spherical and has no spin, and the other core electrons are frozen, so there are no multiplets, spin–orbit splittings, satellites or widths. The structures were relaxed beforehand in our DFT code's HSE06. The runs have the one k-point (¼, ¼, ¼). The electron leaves the cell, and the hole's periodic images are removed by this study's own solution of Komsa and Pasquarello's model, with the layers' calculated optical permittivities. That leaves a lone hole at its nearest interface, with the thick layer on each side going on for ever, and with any layer of under 8.5 Å between them as it is. No layer has free carriers. The defect has the lowest form that a search found near its site, from starts that were built by rule or proposed by learned potentials. It's named as it was built, and its bonds show what it became. Only a few of the added and near atoms have a hole. Most near ones were picked for a bond to an added atom or for the largest change of their potential in our DFT code, so they aren't typical. Each charge has the spin that a search for lower electronic states found in our DFT code, and keeps it with the hole. Of the charges that stayed at the defect, those given are up to three that HSE06 has lowest as the Fermi level crosses the gap of Si, with the one at its top, and the neutral one of a bare O vacancy. None under −4 was tried, and those over +4 only for some impurities and added protons. The defect's own images are removed by that model too, with static permittivities, and its cell is lined up with the clean stack at the far atoms. The PAW files are H, N, O and Si_GW. VASP's warning from BRMIX comes once, as a charged cell's run starts from neutral atoms' densities, and is harmless there. Where mixing didn't settle, a run went on by direct minimisation, and any error from FEXCP is that first try's.", "known_errors": "Against measurements, this study's HSE06 values (r²SCAN's at metals) were off on average by 0.32 eV (28.4%) in 55 shifts of atoms at interfaces or defects (with the right sign in 50 of the 51 of 0.3 eV or more), 0.33 eV (12.1%) in 16 shifts between layers (with the right sign in 16 of the 16 of 0.3 eV or more) and 0.42 eV (42% of a typical shift of 1 eV) in 38 lines counted from another element's or from a metal's Fermi level. Our marks are 25% with nine right signs in ten for each of the first two groups, and 0.5 eV for the third. By those, the first misses. Without GeO₂'s values, whose miss led us to change Ge's PAW file, the first group was 0.29 eV (26.6%) off, and the first misses. 49 more measured values have no calculated one. A measured peak's assignment to a bonding is itself often inferred, and some were measured on another shell, as Ga's and Ge's 3d. Of the shifts in the first two groups, O's 12 were 0.50 eV (32.1%) off; Si's 36 were 0.20 eV (10.8%) off. As a test of the frozen core, HSE06's shifts between gas molecules were set against all-electron ΔSCF in PySCF: O 1s was, on average over 15 shifts, 0.02 eV (1%) off; Si 2p was, on average over 5 shifts, 0.26 eV (12%) too large; N 1s was, on average over 5 shifts, 0.07 eV (2%) off. In r²SCAN, a cell of twice the area moved six shifts in three clean stacks by up to 0.04 eV (4% of a shift of 1 eV), and a 4 × 4 mesh of k-points by up to 0.01. A shift between two layers includes this model's interface dipole. Its error can only be judged from the band offsets, which have the functional's own error too. Over this study's defects the size checks average 0.02, 0.03 and 0.07 eV at charges 0, ±1 and ±2 (about 9, 3 and 6% of the initial-state changes), though far-reaching forms have none. At ±3 and ±4, where few have one, the correction for the defect's images averages 0.4 eV (25%). No higher charge has one, so those are the least sure. ", "conventions": "A shift is positive where the binding energy is higher, and counts from a layer's mean line in the clean stack: O 1s from that of the amorphous SiO₂ and Si 2p from that of the Si. A mean line is that of the layer's regular inner atoms, with their mean initial state and the mean screening of up to three of them. A shift's initial-state part is that of the core's Kohn–Sham level in the ground state, and its final-state part is the rest, which comes from how the hole is screened. Each binding energy is calculated as a difference from the same line in a gas, and put on an absolute scale by the measured O 1s at 539.9 eV in H₂O (as given in Huang, J. Chem. Theory Comput., 20, 7990, 2024), Si 2p at 107.3 eV in SiH₄ (as given in Ozaki, arXiv:1607.05544, 2016) and N 1s at 405.56 eV in NH₃ (as given in Huang, J. Chem. Theory Comput., 20, 7990, 2024). A shift uses no measured value. The valence edge of Si is its bulk's, at the layer's middle in the clean stack, in each functional's own bands, and a crystal's includes spin–orbit coupling. Its distance from this cell's last filled level is our DFT code's, with r²SCAN's for PBEsol. A measurement from the Fermi level is higher by that level's height over the edge. An IAO charge is an atom's charge in our DFT code's intrinsic atomic orbitals, in HSE06, without the hole. Atoms keep their numbers in the clean stack. A depth counts from the plane that divides two layers, which an interface's own atoms can lie on either side of. Both interfaces are Si(001) under nitrided SiO₂. Added atoms follow the last. A change is an atom's binding energy with the defect, less its own in the clean stack. Places in Å count from the defect's centre, with z across the layers.", "mean_lines_of_the_clean_stack": [{"line": "Si 2p", "layer": "Si", "inner_atoms": 90, "of_which_a_hole_counts_in_the_mean": 1, "shift_eV": "the zero", "Si 2p binding energy from the valence edge of Si, eV": {"HSE06": 99.14, "r²SCAN": 99.28, "PBEsol": 99.6}, "standard_deviation_of_their_initial_state_shifts_in_PBEsol_eV": 0.07, "slope_of_the_layer's_initial_state_shifts_along_z_in_PBEsol_eV_per_nm": 0.01, "part of the line that is screening by the other layers, in the continuum model, eV": 0.02}, {"line": "Si 2p", "layer": "amorphous SiO₂", "inner_atoms": 15, "of_which_a_hole_counts_in_the_mean": 3, "shift_eV": {"HSE06": 4.03, "r²SCAN": 4.15, "PBEsol": 3.76}, "Si 2p binding energy from the valence edge of Si, eV": {"HSE06": 103.17, "r²SCAN": 103.43, "PBEsol": 103.36}, "standard_deviation_of_their_initial_state_shifts_in_PBEsol_eV": 0.15, "slope_of_the_layer's_initial_state_shifts_along_z_in_PBEsol_eV_per_nm": -0.05, "part of the line that is screening by the other layers, in the continuum model, eV": -0.24}, {"line": "O 1s", "layer": "amorphous SiO₂", "inner_atoms": 36, "of_which_a_hole_counts_in_the_mean": 3, "shift_eV": "the zero", "O 1s binding energy from the valence edge of Si, eV": {"HSE06": 532.2, "r²SCAN": 532.53, "PBEsol": 532.69}, "standard_deviation_of_their_initial_state_shifts_in_PBEsol_eV": 0.14, "slope_of_the_layer's_initial_state_shifts_along_z_in_PBEsol_eV_per_nm": -0.05, "part of the line that is screening by the other layers, in the continuum model, eV": -0.22}], "the_same_atoms_in_the_clean_stack": [{"atom": "Si129", "place": "1.3 Å into the Si from interface 1", "bonds_angstrom": {"O240": 1.677, "Si118": 2.355, "Si119": 2.355, "Si128": 2.515}, "iao_charge": 0.53, "Si 2p shift, eV": {"HSE06": 1.1, "r²SCAN": 1.1, "PBEsol": 0.98}, "parts_of_PBEsol's_shift_eV": {"initial_state": 0.73, "final_state": 0.25}}, {"atom": "Si128", "place": "1.2 Å into the Si from interface 1", "bonds_angstrom": {"N142": 1.764, "Si117": 2.351, "Si112": 2.376, "Si129": 2.515}, "iao_charge": 0.41, "Si 2p shift, eV": {"HSE06": 0.82, "r²SCAN": 0.82, "PBEsol": 0.72}, "parts_of_PBEsol's_shift_eV": {"initial_state": 0.52, "final_state": 0.2}}, {"atom": "N142", "place": "0.3 Å into the amorphous SiO₂ from interface 1", "bonds_angstrom": {"Si157": 1.744, "Si160": 1.745, "Si128": 1.764}, "bond_angles_degrees": [114, 114, 130], "iao_charge": -1.1, "N 1s binding energy from the valence edge of Si, eV": {"HSE06": 397.14, "r²SCAN": 397.36, "PBEsol": 397.64}}], "with_the_defect": [{"charge": "0", "net_spin_moment_mu_B": 0, "Fermi levels at which our DFT code's HSE06 has it lowest of the charges that stayed at the defect, in eV over the valence edge of Si where that layer comes nearest, in a gap of 1.13 eV": [0.0, 1.13], "place": "1.1 Å into the Si from interface 1", "new_bonds_angstrom": {"Si128–O263": 1.64, "Si129–O263": 1.62}, "broken_bonds_angstrom": {"Si128–Si129": 3.19}, "atoms_with_a_hole": [{"atom": "O263", "which": "added", "place": "0.9 Å into the Si from interface 1", "bonds_angstrom": {"Si129": 1.622, "Si128": 1.64}, "bond_angles_degrees": [155], "iao_charge": -0.91, "O 1s shift, eV": {"HSE06": -1.41, "r²SCAN": -1.41, "PBEsol": -1.38}, "parts_of_PBEsol's_shift_eV": {"initial_state": -0.11, "final_state": -1.27}}, {"atom": "Si129", "which": "bonded to the added O", "place": "1.3 Å into the Si from interface 1", "bonds_angstrom": {"O263": 1.622, "O240": 1.656, "Si118": 2.339, "Si119": 2.342}, "iao_charge": 1.05, "Si 2p shift, eV": {"HSE06": 1.75, "r²SCAN": 1.79, "PBEsol": 1.57}, "parts_of_PBEsol's_shift_eV": {"initial_state": 0.91, "final_state": 0.66}, "change_eV": {"HSE06": 0.65, "r²SCAN": 0.69, "PBEsol": 0.59}, "parts_of_PBEsol's_change_eV": {"initial_state": 0.18, "final_state": 0.41}}, {"atom": "Si128", "which": "bonded to the added O", "place": "1.2 Å into the Si from interface 1", "bonds_angstrom": {"O263": 1.64, "N142": 1.742, "Si117": 2.336, "Si112": 2.362}, "iao_charge": 0.94, "Si 2p shift, eV": {"HSE06": 1.43, "r²SCAN": 1.47, "PBEsol": 1.29}, "parts_of_PBEsol's_shift_eV": {"initial_state": 0.71, "final_state": 0.58}, "change_eV": {"HSE06": 0.61, "r²SCAN": 0.65, "PBEsol": 0.57}, "parts_of_PBEsol's_change_eV": {"initial_state": 0.19, "final_state": 0.38}}, {"atom": "N142", "which": "2.7 Å from the defect's centre", "place": "0.3 Å into the amorphous SiO₂ from interface 1", "bonds_angstrom": {"Si160": 1.726, "Si128": 1.742, "Si157": 1.755}, "bond_angles_degrees": [115, 116, 126], "iao_charge": -1.12, "N 1s binding energy from the valence edge of Si, eV": {"HSE06": 397.1, "r²SCAN": 397.33, "PBEsol": 397.61}, "change_eV": {"HSE06": -0.03, "r²SCAN": -0.03, "PBEsol": -0.02}, "parts_of_PBEsol's_change_eV": {"initial_state": -0.16, "final_state": 0.14}}], "near_atoms_angstrom": {"O263": [0.08, 0.03, 0.22], "Si129": [-0.51, 1.5, -0.12], "Si128": [0.43, -1.54, -0.1], "N142": [0.2, -2.25, 1.48], "O240": [-0.91, 2.16, 1.35], "O228": [-1.52, -0.14, 2.47], "Si119": [1.28, 2.42, -1.31], "Si118": [-2.42, 1.15, -1.44], "Si117": [-1.26, -2.35, -1.49], "Si112": [2.46, -1.27, -1.28], "Si157": [-1.27, -1.76, 2.3], "Si110": [1.85, 0.56, -2.68], "Si174": [-1.41, 1.46, 2.73], "Si108": [-1.79, -0.58, -2.89], "Si127": [-3.15, -2.21, -0.08], "O252": [3.76, 1.13, 0.46], "N138": [-2.57, -2.62, 1.58], "Si124": [-4.02, 0.02, -0.15], "Si160": [1.44, -2.92, 2.47], "H132": [1.07, -3.99, 0.11], "O195": [2.84, -3.02, 1.65]}, "PBEsol's initial-state changes of the near atoms' lines, with no hole, eV": {"Si129 2p": 0.18, "Si128 2p": 0.19, "N142 1s": -0.16, "O240 1s": 0.02, "O228 1s": -0.02, "Si119 2p": -0.06, "Si118 2p": -0.06, "Si117 2p": -0.09, "Si112 2p": -0.1, "Si157 2p": 0.1, "Si110 2p": 0.1, "Si174 2p": 0.04, "Si108 2p": 0.06, "Si127 2p": 0.01, "O252 1s": 0.0, "N138 1s": 0.01, "Si124 2p": 0.03, "Si160 2p": -0.13, "O195 1s": -0.01}}], "agreement_of_the_functionals_on_the_changes": {"margin": 0.1, "all methods": {"on_each_atom's_sign": {"agree": 2, "disagree": 0, "too_close_to_tell": 1}, "on_each_pair's_order": {"agree": 2, "disagree": 0, "too_close_to_tell": 1}}, "r²SCAN against HSE06": {"on_each_atom's_sign": {"agree": 2, "disagree": 0, "too_close_to_tell": 1}, "on_each_pair's_order": {"agree": 2, "disagree": 0, "too_close_to_tell": 1}, "mean_difference": 0.0267, "mean_absolute_difference_as_percent_of_the_mean_size": 6.2, "mean_absolute_difference_in_changes_between_atoms_as_percent_of_their_mean_size": 5.9}, "PBEsol against HSE06": {"on_each_atom's_sign": {"agree": 2, "disagree": 0, "too_close_to_tell": 1}, "on_each_pair's_order": {"agree": 2, "disagree": 0, "too_close_to_tell": 1}, "mean_difference": -0.03, "mean_absolute_difference_as_percent_of_the_mean_size": 8.5, "mean_absolute_difference_in_changes_between_atoms_as_percent_of_their_mean_size": 10.3}}, "median minutes for one hole on 32 CPUs, with each functional starting from the last one's orbitals": {"PBEsol": 4.2, "r²SCAN": 5.1, "HSE06": 22.6}, "run_times": ["single points of the ground state in VASP, in PBEsol, then r²SCAN, then HSE06, 2 runs (262 to 263 atoms): 2,462 to 2,719 s each on 32 vCPUs (AMD EPYC).", "single points with a core hole in VASP, in PBEsol, then r²SCAN, then HSE06, 14 runs (262 to 263 atoms): 1,255 to 2,740 s each on 32 vCPUs (AMD EPYC, Intel Xeon)."]}